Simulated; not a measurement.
{"formula": "GaAs", "space_group": "F-43m", "property": "relaxed structure and ground state", "method": {"name": "revPBE+D3", "program": "dft", "in_general": "The crystal is relaxed with density functional theory in a plane-wave PAW code, using revPBE+D3, with spin. That is revPBE, a GGA functional, with the D3(BJ) correction for dispersion forces. DFT starts from a learned potential's guess (PET-MAD or PET-OMat) where that lies near the starting structure, and from the starting structure too where the guess goes far. A few collinear magnetic orders are tried wherever a moment survives, and the relaxation keeps the starting symmetry unless such an order lowers it. All this is at 0 K, for perfectly ordered crystals, without zero-point energy, spin–orbit coupling or a Hubbard U."}, "values": {"volume_Å3_per_atom": 22.54, "density_g_per_cm3": 5.33, "formation_energy_eV_per_atom": -0.286, "band_gap_eV": 0.62, "least_direct_gap_eV": 0.62, "magnetic_order": "none"}, "structure": {"cell": {"a": 5.65}, "sites": [["Ga", "4a", 0, 0, 0], ["As", "4c", 0.25, 0.25, 0.25]], "relaxed_in": "revPBE+D3", "starting_structure": "a measured one from the Crystallography Open Database", "before_relaxation": {"space_group": "F-43m", "cell": {"a": 5.654}, "sites": [["Ga", "4a", 0, 0, 0], ["As", "4c", 0.25, 0.25, 0.25]]}}, "measured": ["Measured at an unlisted temperature: a = 5.654 Å (Wyckoff, Crystal Structures, volume 1, 1963; COD 9008845). The relaxed volume is 0.2% smaller."], "notes_on_the_results": {"notes": ["Relaxed GaAs: space group F-43m, 2 atoms in the primitive cell, 22.54 Å³ per atom, 5.33 g/cm³", "Neighbours: Ga has 4 As at 2.45 Å [GaAs₄ tetrahedron]. As has 4 Ga at 2.45 Å. The shortest Ga–Ga distance is 3.99 Å.", "Formation energy: −0.286 eV per atom, from α-Ga (space group Cmce) and grey As (space group R-3m).", "Magnetism: no moments survive from a start with parallel spins.", "Band gap (revPBE+D3): 0.62 eV, direct, at Γ."]}, "run_times": {"this_calculation": ["revPBE+D3 single point, 2 runs (2 atoms): 2 s (6×6×6 k-mesh, spin-polarised) and 3 s (1,024 k-points) on 4 vCPUs (Intel Xeon).", "revPBE+D3 relaxation (2 atoms, 7×7×7 k-mesh, 4 steps): 3 s on 4 vCPUs (Intel Xeon).", "revPBE+D3 single point with band energies, 3 runs (2 atoms, 8×8×8 k-mesh): from 2 s (bands at 108 k-points) to 5 s (bands at 11 k-points) on 4 vCPUs (Intel Xeon), summing to 12 s.", "s-dftd3, D3 dispersion energies at several volumes (2 atoms): 1 s on 4 vCPUs (AMD EPYC).", "Together these used 84 vCPU-seconds."]}}